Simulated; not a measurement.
{"formula": "Mn3B4", "space_group": "Immm", "property": "relaxed structure and ground state", "method": {"name": "revPBE+D3", "program": "dft", "in_general": "The crystal is relaxed with density functional theory in a plane-wave PAW code, using revPBE+D3, with spin. That is revPBE, a GGA functional, with the D3(BJ) correction for dispersion forces. DFT starts from a learned potential's guess (PET-MAD or PET-OMat) where that lies near the starting structure, and from the starting structure too where the guess goes far. A few collinear magnetic orders are tried wherever a moment survives, and the relaxation keeps the starting symmetry unless such an order lowers it. All this is at 0 K, for perfectly ordered crystals, without zero-point energy, spin–orbit coupling or a Hubbard U."}, "structure": {"cell": {"a": 2.924, "b": 2.937, "c": 12.54}, "sites": [["Mn", "2a", 0, 0, 0], ["Mn", "4j", 0.5, 0, 0.1853], ["B", "4i", 0, 0, 0.4328], ["B", "4j", 0.5, 0, 0.356]], "relaxed_in": "revPBE+D3", "starting_structure": "a measured one from the Crystallography Open Database", "before_relaxation": {"space_group": "Immm", "cell": {"a": 2.96, "b": 3.032, "c": 12.86}, "sites": [["Mn", "2a", 0, 0, 0], ["Mn", "4j", 0.5, 0, 0.186], ["B", "4i", 0, 0, 0.443], ["B", "4j", 0.5, 0, 0.371]]}}, "values": {"volume_Å3_per_atom": 7.69, "density_g_per_cm3": 6.42, "formation_energy_eV_per_atom": -0.497, "band_gap_eV": 0.0, "magnetic_order": "ferrimagnetic", "net_spin_moment_μB_per_formula_unit": 2.03, "largest_atomic_spin_moment_μB": 1.59}, "measured": ["Measured at an unlisted temperature: a = 2.960 Å, b = 3.032 Å and c = 12.860 Å (Acta Chemica Scandinavica, 1950; COD 1511484). The relaxed volume is 6.7% smaller. Only the cell is compared, since that entry's coordinates are uncertain."], "notes_on_the_results": {"notes": ["Relaxed Mn₃B₄: space group Immm, 7 atoms in the primitive cell, 7.69 Å³ per atom, 6.42 g/cm³", "Neighbours: Mn1 has 12 B (8 at 2.24 and 4 at 2.33 Å) and 8 Mn (4 at 2.75, 2 at 2.92 and 2 at 2.94 Å). Mn2 has 7 B (2 at 2.09 and 5 at 2.14 Å) and 10 Mn at 2.63 to 2.94 Å. B1 has 3 B (1 at 1.69 and 2 at 1.75 Å) and 6 Mn (2 at 2.09 and 4 at 2.24 Å). B2 has 2 B at 1.75 Å (113° apart) and 7 Mn (5 at 2.14 and 2 at 2.33 Å).", "DFT ends in this structure both from the starting structure and from a learned potential's guess.", "Formation energy: −0.497 eV per atom, from antiferromagnetic γ-Mn (space group I4/mmm, not its usual form) and α-rhombohedral B (space group R-3m).", "Magnetism: ferrimagnetic, with a net moment of 2.03 μB per formula unit (μ₀M = 0.439 T). Spins are parallel out to 2.63 Å, and opposed in all of the Mn1–Mn2 pairs at 2.75 Å and in none of the Mn1–Mn1 pairs at 2.93 Å. The moments within atomic spheres, whose radii are about 0.4 of each atom's shortest bond and so grow with it, are Mn1 −1.29, Mn2 1.59, B2 −0.03 μB.", "This is the lowest state found from 18 collinear starts. On the structure relaxed from parallel spins, rougher runs with fewer k-points give the states these energies in meV per Mn, by the share of pairs that are opposed: this order (none of Mn2–Mn2 at 2.62 Å and all of Mn1–Mn2 at 2.78 Å), −15.5; none of Mn2–Mn2 at 2.62 Å and half of Mn1–Mn2 at 2.78 Å, −7.5; parallel, 0; all of Mn2–Mn2 at 2.62 Å and all of Mn1–Mn2 at 2.78 Å, +70. With each relaxed and with the full k-points, this state lies 19.8 meV per Mn below parallel spins. The list leaves out further states, from +73 up.", "Band gap (revPBE+D3): none, so it is a metal. The density of states at the Fermi level, averaged over about 0.1 eV, is 0.35 per eV per atom. Its spin polarisation is 13%, in favour of the minority spin."]}, "run_times": {"this_calculation": ["revPBE+D3 single point, 21 runs: from 4 s (7 atoms, 160 k-points, spin-polarised) to 21 s (14 atoms, 288 k-points, spin-polarised, light settings) on 4 vCPUs (AMD EPYC), summing to 3.4 min.", "revPBE+D3 single point, 3 runs (14 atoms, spin-polarised): from 4 s (256 k-points, light settings) to 10 s (784 k-points) on 16 vCPUs (AMD EPYC), summing to 24 s.", "revPBE+D3 relaxation, 4 runs (spin-polarised): from 6 s (7 atoms, 675 k-points, 7 steps) to 36 s (14 atoms, 405 k-points, 8 steps) on 16 vCPUs, summing to 58 s.", "revPBE+D3 relaxation, 2 runs (7 atoms): 8 s (243 k-points, spin-polarised, 6 steps) and 12 s (675 k-points, 7 steps) on 4 vCPUs (AMD EPYC).", "revPBE+D3 single point with band energies (7 atoms, 1,568 k-points, bands at 623 k-points, spin-polarised): 12 s on 16 vCPUs (AMD EPYC).", "s-dftd3, D3 dispersion energies at several volumes (7 atoms): 1 s on 4 vCPUs (AMD EPYC).", "Together these used 40 vCPU-minutes."]}}